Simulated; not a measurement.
{"formula": "Mg2NbRh3", "space_group": "P-3m1", "property": "optical response and colour of a metal", "method": {"name": "r²SCAN", "program": "dft", "known_error": "In our tests on 21 metals, its reflectance near 633 nm missed the measured one by 4 percentage points in the median, but by 19 to 28 in copper, TiN and AuAl₂, and in an earlier test by 38 in VN."}, "notes": ["The spectrum is that of independent particles, without local fields or spin–orbit coupling. The free electrons' damping isn't calculated, but taken as 0.1 eV. The transitions between bands are smeared by 0.1 eV, and their lifetimes, which would smooth peaks and dips, are left out.", "A reflectance is a flat surface's at normal incidence, and the colour is that of its mirror reflection in daylight. They and ε are means over polarisations. The film is free-standing and has that mean ε, and the sunlight is AM1.5G. The sphere is far smaller than the wavelength, and a value for a range is a mean over photon energy. The dip is the lowest clear local minimum from 390 to 750 nm, and its place is only rough.", "The lowest plasmon is taken as the first energy at which ε₁ rises through zero with an ε₂ under 2, or under 5 if that zero is sharp. The strongest peak of energy loss can lie far higher. Over 8 eV ε₁ often grazes zero, so the plasmon can be many eV wide, and another zero could have counted. Its energy hasn't been tested against measurement."], "structure": {"cell": {"a": 4.4, "c": 5.39}, "sites": [["Mg", "2d", "1/3", "2/3", 0.3465], ["Nb", "1a", 0, 0, 0], ["Rh", "1b", 0, 0, 0.5], ["Rh", "2d", "1/3", "2/3", 0.8468]], "relaxed_in": "r²SCAN", "starting_structure": "a guess, made by putting other elements into another crystal's structure, and relaxing or resizing it with learned potentials"}, "values": {"unscreened_plasma_energy_of_free_electrons_eV": 2.51, "least_unscreened_plasma_energy_over_polarisations_eV": 2.44, "polarisation_of_plasmon_and_onset": "none, as they are those of the mean ε", "lowest_plasmon_eV": 13.98, "interband_onset_eV": null, "reflectance_percent": {"450 nm": 52, "550 nm": 52, "633 nm": 50, "650 nm": 50}, "permittivity_at_633_nm": {"ε1": 6.6, "ε2": 20}, "dip_in_reflectance": {"wavelength_nm": 650, "reflectance_percent": 50}, "interband_ε2": {"0.5 eV": 88, "0.75 eV": 67, "1 eV": 43, "1.25 eV": 30, "1.5 eV": 25, "2 eV": 21, "3 eV": 22, "5 eV": 9.2}, "colour_CIELAB": {"L*": 77, "a*": 0, "b*": -1, "C*": 1}, "sunlight_absorbed_by_an_opaque_piece_percent": 43, "daylight_through_a_10_nm_film_percent": 20, "width_of_hyperbolic_range_eV": 0.0, "absorption_of_a_small_sphere_in_water_um2_per_um3": {"400 to 700 nm": 11, "700 to 1350 nm": 5.2}, "mean_interband_ε2_from_800_to_2500_nm": 48}, "ground_state": {"method": "r²SCAN", "program": "dft", "energy_above_hull_meV_per_atom": 0, "magnetic_order": "none"}, "notes_on_the_results": {"notes": ["The free electrons' plasma energy is 2.51 eV (2.4 across c and 2.6 along c). The mean ε₁ first rises through zero at 0.21 eV, but with an ε₂ of 138 that is too damped to count as a plasmon. The lowest zero that is sharp, or has little loss, is the plasmon at 13.98 eV.", "The mean ε₂ of the transitions between bands is already over 1 at 0.3 eV, the lowest energy that is looked at, so no onset is given. A clear window, in which it stays under 1 just above the plasmon, is looked for only where the plasmon lies under 5 eV.", "At 633 nm, depending on the polarisation, it reflects 48% across c and 54% along c, a contrast of 6 points.", "The absorption of a small sphere of it in water has no strong, clear peak between 0.5 and 5 eV, but rises to 56 μm² per μm³ by 5 eV. The sphere's plasmon needs ε₁ near −3.5 and a small ε₂.", "From 0.97 eV to 1.57 eV, ε₁ is negative for one polarisation and positive for another, and that is the widest of several such stretches. But to count as hyperbolic it has to be larger in size than ε₂ in both, and no such range is 0.05 eV wide. Within that stretch it comes nearest at 1.20 eV, where ε is −7.0 + 28i across c and 6.4 + 36i along c."]}, "run_times": {"this_property": ["r²SCAN single point with independent-particle optics (6 atoms, 800 k-points, 93 bands, k·p interpolation between the k-points): 58 s on 4 vCPUs (AMD EPYC)."]}}